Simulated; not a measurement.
{"formula": "SrIrGaSn", "space_group": "R3m", "property": "electric field gradients and quadrupole couplings", "method": {"name": "r²SCAN", "program": "dft", "known_error": "These runs use's own PAW data, which differ from the ground state's."}, "notes": ["The gradients are for atoms at rest. Vzz is the tensor's principal value of largest size. A coupling is the size of eQVzz/h, for the isotope's tabulated quadrupole moment Q (Stone, IAEA, INDC(NDS)-0833, 2021).", "Spin–orbit coupling is left out, which can move the gradients at and beside Ir and Sn. In our tests it moved some heavy elements' by next to nothing, and Bi's in Bi₂Se₃ by over half."], "caution": "Some of these results are doubtful; see the notes after them.", "values": {"sites": {"Sr": {"Vzz_1e21_V_per_m2": -4.08, "asymmetry": 0.0, "isotope": "87Sr", "quadrupole_coupling_size_MHz": 30.1, "highest_NQR_line_MHz": 5.01}, "Ir": {"Vzz_1e21_V_per_m2": 18.3, "asymmetry": 0.0, "Vzz_axis": "along c", "isotope": "191Ir", "quadrupole_coupling_size_MHz": 362, "highest_NQR_line_MHz": 181}, "Ga": {"Vzz_1e21_V_per_m2": 13.1, "asymmetry": 0.0, "isotope": "69Ga", "quadrupole_coupling_size_MHz": 54.1, "highest_NQR_line_MHz": 27.1}, "Sn": {"Vzz_1e21_V_per_m2": 3.65, "asymmetry": 0.0}}}, "structure": {"cell": {"a": 4.383, "c": 17.395}, "sites": [["Sr", "3a", 0, 0, 0], ["Ir", "3a", 0, 0, 0.1944], ["Ga", "3a", 0, 0, 0.5518], ["Sn", "3a", 0, 0, 0.7997]], "relaxed_in": "r²SCAN", "starting_structure": "a calculated one from the Alexandria database"}, "ground_state": {"method": "r²SCAN", "program": "dft", "energy_above_hull_meV_per_atom": 89, "magnetic_order": "none"}, "notes_on_the_results": {"notes": ["By Löwdin's projections in the DFT code, Ir's d orbitals hold 8.20 electrons, and dxy + dx²−y² − (dxz + dyz)/2 − dz² is −0.13, with z along the axis of Vzz. These counts move charge from anions to cations, so they compare only between sites with like neighbours, and to about 0.03 electron. A positive imbalance makes Vzz more positive, but uneven p orbitals, which aren't counted, often outweigh it.", "The gradient at Ir is less sure than the known error says.", "At Sr, Ga and Sn, a coarser mesh of k-points may change the gradient by up to a quarter, or by 0.04 × 10²¹ V/m² where it is small."]}, "run_times": {"this_property": ["r²SCAN single point with electric field gradients (4 atoms, 12,800 k-points): 69 s on 4 vCPUs (Intel Xeon).", "r²SCAN single point with electric field gradients on a coarser k-mesh as a check (4 atoms, 5,324 k-points): 33 s on 4 vCPUs (Intel Xeon).", "r²SCAN single point (4 atoms, 2,560 k-points): 64 s on 4 vCPUs (Intel Xeon).", "Together these used 11 vCPU-minutes."]}}